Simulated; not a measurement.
{"formula": "Sc10Bi3Sb3", "space_group": "P-62m", "property": "magnetic ground state among collinear orders", "method": {"name": "r²SCAN", "program": "dft", "known_error": "On metals with no moment on V to Ni or in an f shell in our tests, it told rightly whether a magnet has a net moment or is an antiferromagnet in 4 of 7, gave moments to 7 of 18 that have no magnetic order, and made weak magnets' moments several times too large. Its competing phases and elements may have used any of our builds. Put on one zero, their energies agreed within 0.13 meV per atom in nine of ten, but about one magnetic run in fifty ended in another state."}, "notes": ["The moments are spins alone, and a site's is that within a sphere whose radius is about 0.4 of its atom's shortest bond.", "A label such as Sc1 counts that element's sites, in the structure's order.", "The values with spin–orbit coupling rest on a further run, with no atom moved and the spins started along c. All the others leave it out.", "The polarisation is averaged over about 0.1 eV.", "r²SCAN can give a metal moments that are too large, or that the real one lacks, and can choose the wrong order."], "caution": "Some of these results are doubtful; see the notes after them.", "values": {"magnetic_order": "ferromagnetic", "kind_of_order_is_decided_in_this_method": true, "net_moment_μB_per_formula_unit": 2.91, "magnetisation_T": 0.09, "site_moments_μB": {"Sc1": 0.12, "Sc2": 0.04, "Sc3": 0.38}, "spin_polarisation_at_fermi_level_percent": 4, "with_spin_orbit": {"sizes_of_spin_moments_μB": {"Sc": {"from": 0.05, "to": 0.37}}, "net_spin_moment_μB_per_formula_unit": 2.96}, "without_it_on_the_same_k_points": {"sizes_of_spin_moments_μB": {"Sc": {"from": 0.05, "to": 0.37}}, "net_spin_moment_μB_per_formula_unit": 2.89}, "list_of_orders": [{"order": "parallel spins", "energy_meV_per_magnetic_atom": 0}, {"order": "spins opposed in none of the Sc3–Sc3 pairs at 2.92 Å, none at 3.05 Å and all at 4.93 Å", "energy_meV_per_magnetic_atom": 1.8}, {"order": "spins opposed in none of the Sc3–Sc3 pairs at 2.92 Å, none at 3.05 Å and 1/3 at 4.93 Å", "energy_meV_per_magnetic_atom": 2.3}, {"order": "spins opposed in none of the Sc3–Sc3 pairs at 2.92 Å, none at 3.05 Å and 2/3 at 4.93 Å", "energy_meV_per_magnetic_atom": 3.1}, {"order": "spins opposed in all of the Sc3–Sc3 pairs at 2.92 Å, none at 3.05 Å and 2/3 at 4.93 Å (0.3 μB on Sc)", "energy_meV_per_magnetic_atom": 30}]}, "structure": {"cell": {"a": 8.541, "c": 5.972}, "sites": [["Sc", "3f", 0.2442, 0, 0], ["Sc", "3g", 0.7538, 0, 0.5], ["Sc", "4h", "1/3", "2/3", 0.2554], ["Bi", "3f", 0.6118, 0, 0], ["Sb", "3g", 0.3844, 0, 0.5]], "relaxed_in": "r²SCAN", "starting_structure": "a calculated one from the Alexandria database"}, "ground_state": {"method": "r²SCAN", "program": "dft", "energy_above_hull_meV_per_atom": 21}, "notes_on_the_results": {"notes": ["By their coarse meshes of k-points, the list's energies can be several meV off.", "This is the lowest state found from 18 collinear starts. The list's distances and energies, per magnetic atom, are from rougher runs with fewer k-points, on the structure relaxed from parallel spins. With the full k-points, and relaxed only where that promised a gain, the best other state lies 4.6 meV per magnetic atom higher. The list leaves out further states, from +25 up. The atoms that count as magnetic here are 2/5 of the Sc."]}}